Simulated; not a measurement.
{"formula": "MnCoNiAl", "space_group": "F-43m", "property": "magnetocrystalline anisotropy and orbital moments", "method": {"name": "r²SCAN with spin–orbit coupling, by second variation with a local stand-in for r²SCAN's exchange–correlation kernel in the spins' response", "program": "dft", "known_error": "We haven't tested its orbital moments against measurements."}, "notes": ["Orbital moments are means over a site's atoms, within atomic spheres, in second variation, and positive where parallel to the atom's spin.", "The finest k-mesh has 729 points, with 40 empty bands and a smearing of 0.1 eV.", "The remaining notes are on the crystal's structure and ground state.", "r²SCAN can give a metal moments that are too large, or that the real one lacks, and can choose the wrong order."], "values": {"anisotropy_constant_MJ_per_m3": null, "spin_magnetisation_T": 1.24, "orbital_moments_μB": {"spins along a": {"Mn": 0.009, "Co": 0.033, "Ni": 0.025}}}, "measured": ["Measured on MnAlCoNi (alloy, Pm-3m): saturation moment per atom 1.17 μB (0 K, VSM at 1.5 T).", "Measured on MnAlCoNi (alloy, Pm-3m): saturation moment per atom 1.225 μB (magnetometry)."], "structure": {"cell": {"a": 5.731}, "sites": [["Mn", "4a", 0, 0, 0], ["Co", "4c", 0.25, 0.25, 0.25], ["Ni", "4d", 0.75, 0.75, 0.75], ["Al", "4b", 0.5, 0.5, 0.5]], "relaxed_in": "r²SCAN", "starting_structure": "a calculated one from the Open Quantum Materials Database"}, "ground_state": {"method": "r²SCAN", "program": "dft", "energy_above_hull_meV_per_atom": 0, "magnetic_order": "ferromagnetic"}, "notes_on_the_results": {"notes": ["Spin–orbit coupling is added to the collinear state by second variation. In r²SCAN the spin moments within atomic spheres are Mn 3.34, Co 1.33, Ni 0.63, Al −0.09 μB.", "The crystal and its order are cubic, so to second order in the coupling no direction is favoured. The fourth-order constant that is left isn't calculated. In a metal it is usually some hundredths of a MJ/m³, but can be much more where an atom has a large orbital moment."]}, "run_times": {"this_property": ["r²SCAN single point with force-theorem magnetic anisotropy (4 atoms, 9×9×9 k-mesh, spin-polarised): 22 s on 4 vCPUs (AMD EPYC)."]}}